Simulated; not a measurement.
{"formula": "BaVO3", "space_group": "C222_1", "property": "Bader charges", "method": {"name": "r²SCAN+U (U = 1 eV on V), with Bader's analysis of the density", "program": "our DFT code", "known_error": "In our tests on over 100 crystals, our DFT code's and VASP's mean charges of an element differed by 0.01 e in the median, and by about 0.3 e at most, in perchlorates, where our DFT code's match a calculation with all the electrons."}, "notes": ["A Bader charge is not an oxidation state: in a salt it's usually smaller, and in an alloy it also counts how the atoms share the space.", "Our own script averages the atoms' charges, and gives any maximum of the density on a bond between two like atoms of a non-metal or metalloid to those atoms.", "The remaining notes are on the crystal's structure and ground state.", "r²SCAN+U can choose the wrong magnetic order, or give one to a crystal that really has none.", "A U can give moments to a compound with one d electron that really has none, as it does the metal SrVO₃, and VO₂, whose ions really pair."], "caution": "The crystal's structure or ground state is in some doubt; see the notes after the results.", "values": {"mean_charges_e": {"Ba": 1.6, "V": 2.16, "O": -1.25}, "mean_basin_volumes_Å3": {"Ba": 20.9, "V": 7.0, "O": 12.2}}, "structure": {"cell": {"a": 5.722, "b": 9.78, "c": 13.829}, "sites": [["Ba", "4b", 0, 0.0028, 0.25], ["Ba", "8c", 0.0038, 0.3347, 0.4045], ["V", "4a", 0.0101, 0, 0], ["V", "8c", 0.0035, 0.3336, 0.6541], ["O", "4b", 0, 0.5197, 0.25], ["O", "8c", 0.0151, 0.1549, 0.5782], ["O", "8c", 0.2182, 0.2565, 0.7466], ["O", "8c", 0.2325, 0.4066, 0.9163], ["O", "8c", 0.243, 0.0855, 0.0793]], "relaxed_in": "r²SCAN+U (U = 1 eV on V)", "starting_structure": "a calculated one from the Alexandria database"}, "ground_state": {"method": "r²SCAN+U", "program": "our DFT code", "energy_above_hull_meV_per_atom": 42, "magnetic_order": "ferromagnetic", "kind_of_order_is_decided_in_this_method": false}, "notes_on_the_results": {"notes": ["The remaining notes are on the crystal's structure and ground state.", "The lowest calculated mixture of competing phases rests on the fitted energy of V, with which that metal's compounds are usually off by 0.1 eV for each of its atoms, and seldom by over 0.3. Alloys and other metal-rich compounds of V are left out in r²SCAN+U, and one of them might lower the mixture.", "The magnetic order is undecided, since the lowest states are too close to rank with confidence.", "The gap depends on the order: in r²SCAN+U and on the same k-points, another state, with opposed spins and no net moment, has a gap that is 0.32 eV wider."]}, "run_times": {"this_property": ["Our DFT code, r²SCAN+U single point with Bader charges (30 atoms, 147 k-points, spin-polarised): 2.6 min on 16 vCPUs (Intel Xeon)."]}}